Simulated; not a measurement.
{"material": "Cr(110) on Nb₂O₅(110) (B-type pentoxide structure)", "family": "metal films on oxides and halides", "design": {"metal": "Cr(110)", "substrate": "Nb2O5(110)"}, "interface": "Cr(110) on Nb₂O₅(110) (B-type pentoxide structure)", "metal_structure": "bcc", "model": "A clean film on a clean face, at 0 K. It is strained to a common cell with at least six of its atoms to a layer, and never to a smaller one or a multiple of that, even where the two lattices match, so it usually meets the face at many different sites. The work of adhesion is the work to part them, or twice the metal's surface energy if that is less. The contact angle follows from it by the Young–Dupré equation.", "method": "r²SCAN+rVV10 with PAW at 450 eV, in our DFT code. The learned potential PET-MAD searched for the face's reconstruction and the film's placing, and DFT relaxed the lowest that it found, with the ceramic's lower half held and the film's outer layers rigid. There is no dipole correction. Each material's crystal and surface energy, and an insulator's band edges, were calculated once beforehand, and aren't among this design's timed runs.", "check_against_measurements": {"summary": "The work of adhesion was compared with published wetting, mostly read at second hand (Harding 1970, Ogino 1973, Li 1992, Gladkikh 2015, and others). Nearly all is of liquid drops, whose works were divided by 0.78, the median ratio of the liquids' measured tensions to the calculated surface energies. On 46 pairs, changes were 0.73 J/m² off, against 0.84 for predicting none, but changes of substrate alone were no better than predicting none, and Fe, Co and Ni on silica came out about 1 J/m² too low. So the least change is supported only for a change of metal. A single contact angle, fitted to all pairs, does better, at 0.60. Pairs that reacted in the laboratory were left out, though some are allowed here, such as Ti on MgO. The angle was not scored, and the height and the barrier are unchecked. Three pairs that were found later, on Y₂O₃ and BaTiO₃, were missed by 0.4 to 0.6 J/m², and leave those figures nearly as they are. Only 16 of the listed crystals were compared, so the rest are unchecked, as are films of Sb, Bi and compounds.", "properties": {"work of adhesion": {"bar": "missed, with an error in a change of 0.73 J/m² where at most 0.45 was allowed, and 73% of signs right where 80% were needed", "least_change_taken_as_resolved": "0.8 J/m²"}}, "failed": {"a work of adhesion's change between two substrates": "an error in a change of 0.68 J/m², against a bar of 0.45 and 0.60 for predicting no change"}}, "warnings": ["A barrier below about 1 eV may be no barrier at all, since r²SCAN's Fermi level stops near its own conduction edge, which lies up to 0.8 eV below HSE06's.", "This method makes chromium far too magnetic, with 2.4 to 2.8 μB inside test films and a lattice constant of 2.945 Å in our DFT code, and 2.7 μB and 2.950 Å for the crystal in VASP, against a measured 0.62 μB and 2.884 Å (as quoted by Harris-Lee et al. 2021, arXiv:2103.02532). Held nonmagnetic, in cells of other strains, its surface energy was a quarter higher, and its work to part about 0.1 J/m² higher on three oxides and 1.0 higher on one nitride. So its values needn't be real chromium's.", "The pair was screened for reactions by a potential with no spin, which can miss this metal's.", "There is no Hubbard U, and no spin unless the metal is a magnet, so electrons that pass to the oxide's cations are poorly described."], "work_of_adhesion_J_per_m2": 2.2, "work_to_part_J_per_m2": 2.2, "work_to_part_before_sides_relax_J_per_m2": 6.44, "work_to_part_by_PET_MAD_J_per_m2": 2.41, "given_back_as_sides_relax_J_per_m2": {"film": 0.11, "ceramic": 4.13}, "contact_angle_degrees": 107, "metal_surface_energy_J_per_m2": 3.13, "ceramic_surface_energy_mean_of_both_faces_J_per_m2": 1.24, "first_layer_above_highest_ceramic_atom_angstrom": 1.03, "first_layer_to_nearest_ceramic_atom": {"Cr–O": {"least_angstrom": 1.87, "mean_angstrom": 1.98, "film_atoms": 12, "film_atoms_near_the_least": 12, "near_means_within_angstrom": 0.35}, "Cr–Nb": {"least_angstrom": 2.69, "mean_angstrom": 2.95, "film_atoms": 12, "film_atoms_near_the_least": 8, "near_means_within_angstrom": 0.35}}, "in_the_top_angstrom_of_a_cell_of_the_bare_face": "2 O and 1 Nb", "area_angstrom2": 73.6, "film_principal_strains": [0.0654, -0.0616], "angle_as_laid_between_film_shortest_in_plane_bond_and_face_shortest_repeat_degrees": 56.2, "k_mesh": [5, 2, 1], "electron_barrier_with_HSE06_edges_eV": 0.32, "ceramic_HSE06_gap_on_its_mesh_eV": 4.18, "barrier_range_over_the_middle_atoms_eV": 1.06, "barrier_definition": "The bulk's HSE06 conduction edge, lined up on the electrostatic potential at the slab's middle atoms, less the slab's r²SCAN+rVV10 Fermi level. The range is the span of those atoms' line-ups. That span is between single sites of a thin, relaxed slab, and isn't the mean's error. In 173 test designs the innermost atoms alone moved the mean by at most about 0.25 eV.", "bulk_HSE06_and_r2SCAN_edges_seconds_on_16_CPUs": 34, "crystals": ["Nb₂O₅ is indexed in C2/c, with a = 12.775 Å, b = 4.868 Å, c = 5.549 Å, β = 105.1°, as DFT relaxed it. It started from the Crystallography Open Database's entry 1528678, which PET-MAD relaxed first."], "structure_relaxed_by_PET_MAD": {"cell_angstrom": [[5.549, 0.0, 0.0], [2.229, 13.261, 0.0], [0.0, 0.0, 26.449]], "elements": ["O", "O", "Nb", "Nb", "O", "O", "O", "O", "O", "O", "Nb", "Nb", "O", "O", "O", "O", "Nb", "Nb", "O", "O", "O", "O", "O", "O", "Nb", "Nb", "O", "O", "O", "O", "Nb", "Nb", "O", "O", "O", "O", "O", "O", "Nb", "Nb", "O", "O", "O", "O", "Nb", "Nb", "O", "O", "O", "O", "O", "O", "Nb", "Nb", "O", "O", "Cr", "Cr", "Cr", "Cr", "Cr", "Cr", "Cr", "Cr", "Cr", "Cr", "Cr", "Cr", "Cr", "Cr", "Cr", "Cr", "Cr", "Cr", "Cr", "Cr", "Cr", "Cr", "Cr", "Cr", "Cr", "Cr", "Cr", "Cr", "Cr", "Cr", "Cr", "Cr", "Cr", "Cr", "Cr", "Cr", "Cr", "Cr", "Cr", "Cr", "Cr", "Cr", "Cr", "Cr", "Cr", "Cr", "Cr", "Cr"], "positions_angstrom": [[5.2, 4.59, 5.5], [3.54, 11.22, 5.5], [5.746, 2.82, 6.123], [4.086, 9.451, 6.123], [0.238, 0.98, 5.635], [4.127, 7.611, 5.635], [2.701, 0.565, 6.574], [6.59, 7.196, 6.574], [1.877, 3.055, 6.653], [5.766, 9.686, 6.653], [4.892, 6.073, 6.728], [3.232, 12.704, 6.728], [4.564, 2.692, 7.504], [2.904, 9.323, 7.504], [3.436, 5.454, 7.614], [7.324, 12.084, 7.614], [2.927, 1.779, 7.975], [6.816, 8.409, 7.975], [6.145, 5.135, 8.11], [4.485, 11.765, 8.11], [1.062, 0.92, 8.455], [4.951, 7.551, 8.455], [3.86, 0.566, 9.093], [2.2, 7.197, 9.093], [2.033, 5.09, 9.238], [5.922, 11.721, 9.238], [2.501, 3.235, 9.247], [6.39, 9.866, 9.247], [5.542, 2.901, 10.472], [3.882, 9.532, 10.472], [0.1, 1.07, 10.213], [3.988, 7.701, 10.214], [3.962, 5.521, 10.262], [2.302, 12.152, 10.262], [1.12, 5.233, 10.984], [5.008, 11.863, 10.984], [1.589, 1.062, 11.611], [5.478, 7.693, 11.611], [4.771, 4.407, 11.497], [3.111, 11.038, 11.498], [4.378, 0.679, 11.572], [2.718, 7.31, 11.572], [3.379, 3.287, 11.921], [7.268, 9.918, 11.922], [2.972, -0.11, 12.602], [1.311, 6.521, 12.602], [5.508, 3.002, 13.752], [3.848, 9.633, 13.752], [4.981, 5.482, 13.098], [3.321, 12.113, 13.098], [1.986, 4.755, 13.521], [5.875, 11.385, 13.521], [1.814, 2.686, 12.871], [5.702, 9.316, 12.871], [4.182, 0.703, 14.005], [8.071, 7.334, 14.005], [2.697, 1.535, 14.898], [5.499, 1.538, 15.052], [5.242, 6.108, 14.997], [5.105, 10.414, 15.109], [2.507, 5.827, 15.134], [7.976, 10.468, 14.974], [1.354, -0.522, 14.996], [4.167, -0.804, 15.134], [4.088, 3.838, 14.974], [3.839, 8.169, 15.052], [6.765, 3.784, 15.109], [6.586, 8.166, 14.899], [2.793, -0.661, 16.91], [5.577, -0.684, 16.956], [5.365, 3.763, 16.935], [5.22, 8.177, 16.954], [2.633, 3.685, 16.95], [8.009, 8.17, 16.989], [6.88, 1.546, 16.955], [4.121, 1.54, 16.989], [3.917, 5.947, 16.956], [3.705, 10.393, 16.935], [6.682, 5.97, 16.91], [6.522, 10.316, 16.95], [2.706, 1.529, 18.867], [5.481, 1.529, 18.867], [5.299, 5.95, 18.867], [5.117, 10.37, 18.867], [2.525, 5.95, 18.867], [7.891, 10.37, 18.867], [1.41, -0.681, 18.867], [4.185, -0.681, 18.867], [4.003, 3.739, 18.867], [3.821, 8.16, 18.867], [6.777, 3.739, 18.867], [6.595, 8.16, 18.867], [2.798, -0.681, 20.949], [5.572, -0.681, 20.949], [5.39, 3.739, 20.949], [5.208, 8.16, 20.949], [2.616, 3.739, 20.949], [7.982, 8.16, 20.949], [6.868, 1.529, 20.949], [4.094, 1.529, 20.949], [3.912, 5.95, 20.949], [3.73, 10.37, 20.949], [6.686, 5.95, 20.949], [6.504, 10.37, 20.949]]}, "structure_relaxed_by_DFT": {"cell_angstrom": [[5.549, 0.0, 0.0], [2.229, 13.261, 0.0], [0.0, 0.0, 26.449]], "elements": ["O", "O", "Nb", "Nb", "O", "O", "O", "O", "O", "O", "Nb", "Nb", "O", "O", "O", "O", "Nb", "Nb", "O", "O", "O", "O", "O", "O", "Nb", "Nb", "O", "O", "O", "O", "Nb", "Nb", "O", "O", "O", "O", "O", "O", "Nb", "Nb", "O", "O", "O", "O", "Nb", "Nb", "O", "O", "O", "O", "O", "O", "Nb", "Nb", "O", "O", "Cr", "Cr", "Cr", "Cr", "Cr", "Cr", "Cr", "Cr", "Cr", "Cr", "Cr", "Cr", "Cr", "Cr", "Cr", "Cr", "Cr", "Cr", "Cr", "Cr", "Cr", "Cr", "Cr", "Cr", "Cr", "Cr", "Cr", "Cr", "Cr", "Cr", "Cr", "Cr", "Cr", "Cr", "Cr", "Cr", "Cr", "Cr", "Cr", "Cr", "Cr", "Cr", "Cr", "Cr", "Cr", "Cr", "Cr", "Cr"], "positions_angstrom": [[5.2, 4.59, 5.5], [3.54, 11.22, 5.5], [5.746, 2.82, 6.123], [4.086, 9.451, 6.123], [0.238, 0.98, 5.635], [4.127, 7.611, 5.635], [2.701, 0.565, 6.574], [6.59, 7.196, 6.574], [1.877, 3.055, 6.653], [5.766, 9.686, 6.653], [4.892, 6.073, 6.728], [3.232, 12.704, 6.728], [4.564, 2.692, 7.504], [2.904, 9.323, 7.504], [3.436, 5.454, 7.614], [7.324, 12.084, 7.614], [2.927, 1.779, 7.975], [6.816, 8.409, 7.975], [6.145, 5.135, 8.11], [4.485, 11.765, 8.11], [1.062, 0.92, 8.455], [4.951, 7.551, 8.455], [3.86, 0.566, 9.093], [2.2, 7.197, 9.093], [2.033, 5.09, 9.238], [5.922, 11.721, 9.238], [2.501, 3.235, 9.247], [6.39, 9.866, 9.247], [5.531, 2.896, 10.492], [3.871, 9.527, 10.492], [0.084, 1.053, 10.205], [3.972, 7.684, 10.205], [3.965, 5.521, 10.238], [2.305, 12.151, 10.238], [1.128, 5.246, 10.949], [5.016, 11.877, 10.949], [1.652, 1.05, 11.469], [5.541, 7.68, 11.469], [4.777, 4.411, 11.517], [3.117, 11.042, 11.517], [4.427, 0.684, 11.606], [2.767, 7.315, 11.606], [3.308, 3.388, 11.943], [7.197, 10.019, 11.943], [2.942, -0.058, 12.595], [1.282, 6.572, 12.595], [5.52, 3.014, 13.611], [3.86, 9.645, 13.611], [4.981, 5.549, 13.048], [3.321, 12.18, 13.048], [1.95, 4.81, 13.623], [5.839, 11.441, 13.623], [1.736, 2.649, 12.738], [5.625, 9.28, 12.738], [4.134, 0.756, 14.024], [8.022, 7.387, 14.024], [2.674, 1.554, 15.02], [5.449, 1.605, 15.054], [5.193, 6.121, 14.982], [5.134, 10.377, 15.143], [2.427, 5.92, 15.202], [7.857, 10.43, 14.894], [1.304, -0.51, 14.982], [4.087, -0.711, 15.202], [3.968, 3.8, 14.894], [3.789, 8.236, 15.054], [6.794, 3.746, 15.143], [6.562, 8.185, 15.02], [2.735, -0.671, 17.14], [5.53, -0.661, 17.135], [5.341, 3.75, 17.125], [5.172, 8.184, 17.145], [2.584, 3.741, 17.144], [7.947, 8.158, 17.167], [6.832, 1.553, 17.145], [4.059, 1.528, 17.167], [3.87, 5.97, 17.135], [3.681, 10.381, 17.125], [6.623, 5.959, 17.14], [6.473, 10.372, 17.144], [2.665, 1.538, 19.222], [5.439, 1.538, 19.222], [5.258, 5.958, 19.222], [5.076, 10.379, 19.222], [2.483, 5.958, 19.222], [7.85, 10.379, 19.222], [1.369, -0.672, 19.223], [4.143, -0.672, 19.223], [3.961, 3.748, 19.223], [3.779, 8.168, 19.223], [6.736, 3.748, 19.223], [6.554, 8.168, 19.223], [2.756, -0.672, 21.305], [5.53, -0.672, 21.305], [5.348, 3.748, 21.305], [5.166, 8.168, 21.305], [2.574, 3.748, 21.305], [7.941, 8.168, 21.305], [6.826, 1.538, 21.305], [4.052, 1.538, 21.305], [3.87, 5.958, 21.305], [3.688, 10.379, 21.305], [6.645, 5.958, 21.305], [6.463, 10.379, 21.305]]}, "run_times": ["search of a film's placings with PET-MAD (104 atoms): 116 s on 16 vCPUs (AMD EPYC).", "r²SCAN+rVV10 relaxation of a slab in our DFT code (104 atoms): 1,014 s on 60 vCPUs (AMD EPYC).", "r²SCAN+rVV10 relaxation of a slab in our DFT code, 6 runs (48 to 56 atoms): 118 to 892 s each on 16 vCPUs (AMD EPYC, Intel Xeon).", "r²SCAN+rVV10 levels of a slab in our DFT code (104 atoms): 96 s on 60 vCPUs (Intel Xeon)."]}